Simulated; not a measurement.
{"formula": "Y2Rh12Ge7", "space_group": "P-6", "property": "plasma frequency and Fermi velocity", "method": {"name": "r²SCAN", "program": "The DFT code and BoltzTraP2 26.3.1", "known_error": "In our tests on 28 metals, its plasma frequencies missed the measured ones by 13% in the median and were mostly too high, most of all in the magnets Fe and FeSn, at 1.7 and 2.6 times the measured."}, "notes": ["BoltzTraP2 interpolated the bands from 234 irreducible k-points. The sums over the Fermi surface are at 300 K, without spin–orbit coupling. The plasma frequency is Drude's, unscreened. All electrons are taken to have one mean free path λ, which isn't calculated. Correlations that make electrons heavier are left out."], "values": {"plasma_frequency_eV": 2.08, "rms_fermi_velocity_1e5_m_per_s": 2.82, "resistivity_times_mean_free_path_1e-16_ohm_m2": 35.2, "lowest_plasma_frequency_eV": 1.51, "highest_plasma_frequency_eV": 2.9, "resistivity_times_mean_free_path_along_best_axis_1e-16_ohm_m2": 19.8, "resistivity_times_mean_free_path_along_worst_axis_1e-16_ohm_m2": 57.7}, "structure": {"cell": {"a": 9.866, "c": 3.88}, "sites": [["Y", "1a", 0, 0, 0], ["Y", "1d", "1/3", "2/3", 0.5], ["Rh", "3j", 0.111, 0.397, 0], ["Rh", "3j", 0.3911, 0.2089, 0], ["Rh", "3k", 0.0488, 0.7736, 0.5], ["Rh", "3k", 0.5326, 0.0897, 0.5], ["Ge", "1e", "2/3", "1/3", 0], ["Ge", "3j", 0.0678, 0.6188, 0], ["Ge", "3k", 0.2628, 0.0418, 0.5]], "relaxed_in": "r²SCAN", "starting_structure": "a calculated one from the Alexandria database"}, "ground_state": {"method": "r²SCAN", "program": "dft", "energy_above_hull_meV_per_atom": 0, "magnetic_order": "none"}, "notes_on_the_results": {"notes": ["The plasma frequency is 1.51 eV in the ab plane and 2.90 along c, with a root mean square of 2.08. On their own k-mesh, these sums have 0.32 states per eV and atom at the Fermi level.", "The resistivity times λ is 57.7 × 10⁻¹⁶ Ω m² in the ab plane and 19.8 along c, with a harmonic mean of 35.2."]}, "run_times": {"this_property": ["r²SCAN single point with band energies, 5 runs (21 atoms, 160 k-points): from 30 s (bands at 35 k-points) to 3.0 min (bands at 320 k-points) on 16 vCPUs (Intel Xeon), summing to 8.3 min.", "BoltzTraP2, band interpolation and Boltzmann transport, 3 runs (21 atoms, 7 bands): from 2 s (35 irreducible k-points) to 5 s (234 irreducible k-points) on 4 vCPUs (AMD EPYC), summing to 9 s.", "Together these used 2.2 vCPU-hours."]}}